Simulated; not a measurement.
{"formula": "Li2HgPb", "space_group": "P4/mmm", "property": "relaxed structure and formation energy", "method": {"name": "r²SCAN", "program": "our DFT code", "known_error": "On alloys and other crystals with few anions or none in our tests, it missed measured formation enthalpies by 0.05 eV per atom and volumes by 1.5% on average. Its competing phases and elements may have used any of our builds. Put on one zero, their energies agreed within 0.13 meV per atom in nine of ten, but about one magnetic run in fifty ended in another state."}, "notes": ["A learned potential took the relaxation's first steps, and DFT finished it. No distortion of lower symmetry was looked for, except any that an order of spins or orbitals brings, so the crystal may be unstable against one.", "The values with spin–orbit coupling rest on a further run, with no atom moved. All the others leave it out. In our tests on six compounds, our DFT code and VASP differed by 0.01 eV per atom on average in the coupling's effect on the formation energy.", "The hull is built from a list of measured and predicted phases of these elements, in the same method. Most of those were relaxed by a learned potential and then loosely by DFT, which in a few left the potential's cell as it was.", "Without spin–orbit coupling, which lowers free atoms of Tl, Pb, Bi and Po, the cohesive energy is too high.", "The states at the Fermi level are averaged over about 0.1 eV."], "caution": "Some of these results are doubtful; see the notes after them.", "values": {"formation_energy_eV_per_atom": -0.344, "energy_above_hull_meV_per_atom": 5, "cohesive_energy_eV_per_atom": 1.95, "band_gap_eV": 0.0, "states_at_fermi_level_per_eV_per_atom": 0.3, "unenhanced_sommerfeld_coefficient_mJ_per_K2_per_mol_of_atoms": 0.7, "density_g_per_cm3": 8.73, "volume_Å3_per_atom": 20.04, "magnetic_order": "none", "formation_energy_with_spin_orbit_eV_per_atom": -0.374, "band_gap_with_spin_orbit_eV": 0.0, "states_at_fermi_level_with_spin_orbit_per_eV_per_atom": 0.34, "dimensions_of_bonding": 3, "is_polar": false, "nearest_neighbours_Å": {"Li–Hg": 2.87, "Li–Pb": 3.06}, "neighbours": {"Li": "4 Hg at 2.87 Å, 4 Pb at 3.06 Å and 5 Li (1 at 3.21 and 4 at 3.37 Å)", "Hg": "8 Li at 2.87 Å and 4 Hg at 3.37 Å", "Pb": "8 Li at 3.06 Å and 4 Pb at 3.37 Å"}, "shortest_distances_of_other_pairs_Å": {"Hg–Pb": 3.53}, "lowest_mixture_of_other_formulas": [{"formula": "Li6Hg5Pb", "space_group": "Immm", "share_of_atoms": 0.6, "formation_energy_eV_per_atom": -0.368, "structure_is_from": "Alexandria"}, {"formula": "LiPb", "space_group": "Pm-3m", "share_of_atoms": 0.4, "formation_energy_eV_per_atom": -0.319, "structure_is_from": "the Materials Project"}], "energy_above_that_mixture_meV_per_atom": 5}, "structure": {"cell": {"a": 3.372, "c": 7.052}, "sites": [["Li", "2g", 0, 0, 0.2273], ["Hg", "1c", 0.5, 0.5, 0], ["Pb", "1d", 0.5, 0.5, 0.5]], "relaxed_in": "r²SCAN", "before_relaxation": {"source": "a calculated one, made by putting other elements into a structure from the Materials Project or the Crystallography Open Database and relaxing it with the learned potential PET-OMat", "space_group": "P4/mmm", "cell": {"a": 3.409, "c": 7.12}, "sites": [["Li", "2g", 0, 0, 0.2257], ["Hg", "1c", 0.5, 0.5, 0], ["Pb", "1d", 0.5, 0.5, 0.5]]}}, "notes_on_the_results": {"notes": ["The formation energy is relative to bcc Li, solid Hg and fcc Pb.", "Learned potentials relaxed some other structures of this formula and put them higher, and DFT didn't calculate them, so one may still be lower. The nearest is in space group Fm-3m, and is estimated to lie about 15 meV per atom higher.", "The relaxed crystal is itself among the listed phases, one from Alexandria.", "No lower state came from starting with parallel or opposed spins."]}, "run_times": {"relaxation_and_ground_state": ["The learned potential PET-MAD, first guess at the structure, which DFT may not use (4 atoms): 14 s on 4 vCPUs (Intel Xeon).", "Our DFT code, r²SCAN single point, 10 runs: from 3 s (4 atoms, 128 k-points, spin-polarised) to 5 s (8 atoms, 192 k-points, spin-polarised, light settings) on 4 vCPUs (AMD EPYC), summing to 36 s.", "Our DFT code, r²SCAN relaxation (4 atoms, 486 k-points, 10 steps): 8 s on 4 vCPUs (AMD EPYC).", "Our DFT code, r²SCAN relaxation (4 atoms, 2,700 k-points, 6 steps): 9 s on 16 vCPUs (Intel Xeon).", "Our DFT code, r²SCAN single point with band energies (4 atoms, 512 k-points, bands at 256 k-points): 4 s on 4 vCPUs (AMD EPYC).", "Our DFT code, r²SCAN single point with density of states (4 atoms, 1,728 k-points): 6 s on 4 vCPUs (AMD EPYC).", "Our DFT code, r²SCAN+SOC single point with density of states (4 atoms, 1,728 k-points): 7 s on 16 vCPUs (AMD EPYC).", "Together these used 8.8 vCPU-minutes."]}}